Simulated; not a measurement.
{"formula": "Co2MnTe3", "space_group": "P2_1/m", "property": "one free layer's structure and bands, and the energy to peel it off the crystal", "method": {"name": "r²SCAN+rVV10", "program": "dft", "known_error": "Layers with moments or a Hubbard U are all but untested against measurement, and in our tests of r²SCAN+rVV10 on others its exfoliation energies lay within the wide scatter of measurements for three crystals and 35% under the one measurement for a fourth, and of gapless layers only graphene has been compared, whose work function it put 0.3 eV too low."}, "notes": ["The layer's values leave out spin–orbit coupling.", "The free layer keeps the order of spins that it has within the crystal, though the crystal as a whole is antiferromagnetic, and no other was tried.", "r²SCAN can give a metal moments that the real one lacks, so the layer's may be false, and so may the bands that it has with them.", "The shortest contact between the crystal's layers is Te–Te.", "The layer was relaxed with about 14 Å of vacuum between its images, keeping its symmetry, and wasn't tested for distortions or unstable vibrations. Its cell is converged to about 0.3% by its stress, with any steps made between relaxations in fixed cells.", "The space group and the ground state are the bulk crystal's, as are the sizes of the errors in the later notes, though their warnings about the method hold for the layer too.", "The remaining notes are on the crystal's structure and ground state.", "r²SCAN+rVV10 can give a metal moments that are too large, or that the real one lacks, and can choose the wrong order.", "r²SCAN puts the magnetic metals Cr, Fe and Co too low in energy beside many of their compounds, so this crystal's energy above the hull may be too high."], "values": {"exfoliation_energy_meV_per_Å2": 21.5, "exfoliation_energy_meV_per_atom": 74, "layer_band_gap_eV": 0.0, "layer_states_at_fermi_level_per_eV_per_atom": 0.4, "layer_work_function_eV": 4.72, "layer_magnetic_order": "ferrimagnetic", "layer_net_moment_μB_per_formula_unit": 0.58, "layer_thickness_between_outermost_nuclei_Å": 3.75, "layer_strain_when_freed_percent": {"least": -0.9, "greatest": 2.8}, "layer_spacing_in_the_crystal_Å": 6.66, "shortest_contact_between_layers_Å": 3.78}, "structure": {"free_layer": {"layer_group_in_its_standard_setting": "p2_1/m11", "cell": {"a": 3.8, "b": 10.999, "gamma": 90.0}, "columns": ["element", "x", "y", "height_Å", "moment_within_its_sphere_μB"], "atoms": [["Co", 0.75, 0.9647, -0.71, 1.9], ["Co", 0.25, 0.421, -0.042, 2.08], ["Co", 0.75, 0.5789, 0.042, 2.08], ["Co", 0.25, 0.0353, 0.71, 1.9], ["Mn", 0.75, 0.2083, -0.22, -3.88], ["Mn", 0.25, 0.7917, 0.22, -3.88], ["Te", 0.25, 0.0835, -1.875, 0.11], ["Te", 0.75, 0.4073, -1.763, 0.1], ["Te", 0.75, 0.7549, -1.726, 0.1], ["Te", 0.25, 0.2451, 1.726, 0.1], ["Te", 0.25, 0.5927, 1.763, 0.1], ["Te", 0.75, 0.9164, 1.875, 0.11]], "relaxed_in": "r²SCAN+rVV10"}, "bulk_crystal": {"cell": {"a": 7.358, "b": 3.834, "c": 10.08, "beta": 106.17}, "sites": [["Co", "2e", 0.0355, 0.25, 0.4291], ["Co", "2e", 0.59, 0.25, 0.0853], ["Mn", "2e", 0.2036, 0.25, 0.7028], ["Te", "2e", 0.575, 0.25, 0.8325], ["Te", "2e", 0.732, 0.25, 0.5062], ["Te", "2e", 0.9495, 0.25, 0.1682]], "relaxed_in": "r²SCAN+rVV10", "starting_structure": "a calculated one from the Alexandria database"}}, "ground_state": {"method": "r²SCAN+rVV10", "program": "dft", "energy_above_hull_meV_per_atom": 115, "magnetic_order": "antiferromagnetic"}, "run_times": {"this_property": ["r²SCAN+rVV10 single point, 12 runs (spin-polarised): from 27 s (12 atoms, 75 k-points, cell with vacuum) to 35 min (24 atoms, 450 k-points) on 16 vCPUs (AMD EPYC), summing to 2.3 h.", "r²SCAN+rVV10 relaxation in a fixed cell, 8 runs (12 atoms, 90 k-points, spin-polarised, cell with vacuum): from 42 s (5 steps) to 3.1 min (11 steps) on 16 vCPUs, summing to 11 min.", "r²SCAN+rVV10 single point with band energies (12 atoms, 75 k-points, bands at 130 k-points, spin-polarised, cell with vacuum): 55 s on 16 vCPUs (AMD EPYC).", "Together these used 39 vCPU-hours."]}}